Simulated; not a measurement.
{"series": "Adsorption of the methylaluminium chlorides on bare rutile SnO₂(110), beyond DFT", "what_changes": "the number of Cl", "about": "These values are gathered from the members' own records, and the series may have further members that aren't given here. A pair of members is compared in the methods that have both. The methods disagree on it if two put it in opposite orders, each by more than any stated margin, and it's otherwise too close to tell if one is within that margin. Signs are counted likewise. A percentage is null where the mean size is within the margin. Agreement between methods doesn't show that they're right.", "quantities": [{"quantity": "adsorption energy, in eV", "methods_and_checks": ["Plane-wave PAW DFT, with one adsorbate in a periodic slab's cell. A learned potential proposed the poses, r²SCAN+rVV10 relaxed the best, and the other functionals took its lowest structure, which they relaxed again on metals and left as it was elsewhere, so another form may be lower in them. Each value is for the lowest structure found in which the adsorbate stays whole, counted from the clean slab and the free adsorbate, and is negative for binding. A member that reacted in every start, or in effect in its lowest structure, is missing. Reactions weren't searched for and no barrier was calculated, so a member with no remark on a lower product may be only metastable too. Members can also differ in their cell, as each one's coverage shows, and unlike surfaces in their slab's thickness and in how fully they're ended. The methods beyond DFT are single points on r²SCAN+rVV10's structures. The RPA takes the whole slab and PBEsol's orbitals, and rSE adds renormalised single excitations. A CCSD(T)-corrected value is RPA+rSE's on the slab, or failing that r²SCAN+rVV10's, plus CCSD(T)'s difference from it on a capped cluster."], "members": [{"member": "AlMe3", "note": "0.8 per nm²; C partly bonded to the surface's Sn at 2.75 Å; counted from the monomer, though its vapour can be largely dimers; the search also met a lower product of a reaction, at -3.92 eV in r²SCAN+rVV10; that product may have a partly filled band, so its energy may depend more than usual on the coverage; in r²SCAN+rVV10 its class is unchecked against measurements; its own record has a doubt; in RPA+rSE its class is unchecked against measurements. ", "RPA+rSE": -1.01, "RPA": -0.95, "r²SCAN+rVV10": -1.3, "rev-vdW-DF2": -1.0, "RPBE-D3": -0.87, "HSE06-D3": -1.33, "ωB97M-V": -1.34}, {"member": "AlCl3", "note": "0.8 per nm²; Al bonded to the surface's O at 1.90 Å, with 2 Al–Cl bonds much stretched; counted from the monomer, though its vapour can be largely dimers; in r²SCAN+rVV10 its class is unchecked against measurements; its own record has a doubt; in RPA+rSE its class is unchecked against measurements", "RPA+rSE": -3.08, "RPA": -3.06, "r²SCAN+rVV10": -3.47, "rev-vdW-DF2": -2.95, "RPBE-D3": -2.68, "HSE06-D3": -3.59, "ωB97M-V": -3.63}], "agreement": {"margin": 0.05, "all methods": {"on_each_member's_sign": {"agree": 2, "disagree": 0}, "on_each_pair's_order": {"agree": 1, "disagree": 0}}, "RPA against RPA+rSE": {"on_each_member's_sign": {"agree": 2, "disagree": 0}, "on_each_pair's_order": {"agree": 1, "disagree": 0}, "mean_difference": 0.04, "mean_absolute_difference_as_percent_of_the_mean_size": 2.0, "mean_absolute_difference_in_changes_between_members_as_percent_of_their_mean_size": 1.9}, "r²SCAN+rVV10 against RPA+rSE": {"on_each_member's_sign": {"agree": 2, "disagree": 0}, "on_each_pair's_order": {"agree": 1, "disagree": 0}, "mean_difference": -0.34, "mean_absolute_difference_as_percent_of_the_mean_size": 16.6, "mean_absolute_difference_in_changes_between_members_as_percent_of_their_mean_size": 4.8}, "rev-vdW-DF2 against RPA+rSE": {"on_each_member's_sign": {"agree": 2, "disagree": 0}, "on_each_pair's_order": {"agree": 1, "disagree": 0}, "mean_difference": 0.07, "mean_absolute_difference_as_percent_of_the_mean_size": 3.4, "mean_absolute_difference_in_changes_between_members_as_percent_of_their_mean_size": 5.8}, "RPBE-D3 against RPA+rSE": {"on_each_member's_sign": {"agree": 2, "disagree": 0}, "on_each_pair's_order": {"agree": 1, "disagree": 0}, "mean_difference": 0.27, "mean_absolute_difference_as_percent_of_the_mean_size": 13.2, "mean_absolute_difference_in_changes_between_members_as_percent_of_their_mean_size": 12.6}, "HSE06-D3 against RPA+rSE": {"on_each_member's_sign": {"agree": 2, "disagree": 0}, "on_each_pair's_order": {"agree": 1, "disagree": 0}, "mean_difference": -0.415, "mean_absolute_difference_as_percent_of_the_mean_size": 20.3, "mean_absolute_difference_in_changes_between_members_as_percent_of_their_mean_size": 9.2}, "ωB97M-V against RPA+rSE": {"on_each_member's_sign": {"agree": 2, "disagree": 0}, "on_each_pair's_order": {"agree": 1, "disagree": 0}, "mean_difference": -0.44, "mean_absolute_difference_as_percent_of_the_mean_size": 21.5, "mean_absolute_difference_in_changes_between_members_as_percent_of_their_mean_size": 10.6}}}]}